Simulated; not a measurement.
{"formula": "Sc6GaAl3", "space_group": "P2_1/m", "property": "Bader charges", "method": {"name": "r²SCAN, with Bader's analysis of the density", "program": "our DFT code", "known_error": "In our tests on over 100 crystals, our DFT code's and VASP's mean charges of an element differed by 0.01 e in the median, and by about 0.3 e at most, in perchlorates, where our DFT code's match a calculation with all the electrons."}, "notes": ["Sites are numbered by element in the order of the structure's list, and are given only where an element's atoms differ by 0.05 e or more.", "A Bader charge is not an oxidation state: in a salt it's usually smaller, and in an alloy it also counts how the atoms share the space.", "Our own script averages the atoms' charges, and gives any maximum of the density on a bond between two like atoms of a non-metal or metalloid to those atoms.", "Electrons between the atoms, as in an electride, count as an atom's unless the density has a maximum there."], "caution": "The crystal's structure or ground state is in some doubt; see the notes after the results.", "structure": {"cell": {"a": 8.372, "b": 4.819, "c": 10.568, "beta": 108.31}, "sites": [["Sc", "2e", 0.0384, 0.25, 0.4169], ["Sc", "2e", 0.2559, 0.25, -0.0003], ["Sc", "2e", 0.3612, 0.25, 0.3295], ["Sc", "2e", 0.4002, 0.25, 0.6229], ["Sc", "2e", 0.6587, 0.25, 0.1937], ["Sc", "2e", 0.8385, 0.25, 0.8323], ["Ga", "2e", 0.5431, 0.25, 0.8979], ["Al", "2e", 0.1103, 0.25, 0.7154], ["Al", "2e", 0.7292, 0.25, 0.5306], ["Al", "2e", 0.9729, 0.25, 0.1246]], "relaxed_in": "r²SCAN", "starting_structure": "a calculated one from the Alexandria database"}, "values": {"mean_charges_e": {"Sc": 1.21, "Ga": -2.06, "Al": -1.74}, "charges_of_unlike_sites_e": {"Sc1": 1.25, "Sc2": 1.31, "Sc3": 1.06, "Sc4": 1.15, "Sc5": 1.28, "Sc6": 1.22, "Al1": -1.51, "Al2": -2.15, "Al3": -1.57}, "mean_basin_volumes_Å3": {"Sc": 13.7, "Ga": 30.7, "Al": 29.9}}, "ground_state": {"method": "r²SCAN", "program": "our DFT code", "energy_above_hull_meV_per_atom": 47, "magnetic_order": "antiferromagnetic", "kind_of_order_is_decided_in_this_method": false}, "notes_on_the_results": {"notes": ["The remaining notes are on the crystal's structure and ground state.", "The magnetic order is undecided, since the lowest states are too close to rank with confidence. DFT often gives a metal weak moments that the real one lacks, so this one's may not be real."]}, "run_times": {"this_property": ["Our DFT code, r²SCAN single point with Bader charges (40 atoms, 120 k-points, spin-polarised): 4.4 min on 16 vCPUs (AMD EPYC)."]}}